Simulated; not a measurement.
{"formula": "Al2Sn(BO3)2F2", "space_group": "I4_1/amd", "property": "point defect", "of": {"defect": "Mg on Al's site"}, "method": {"name": "r²SCAN supercell at one k-point, searched from several starting structures in PBEsol, corrected for its size, and set against HSE06's band edges", "program": "VASP 6.6.1, with our DFT code for the band edges and the permittivity, and pydefect 0.10.1 for the correction", "known_error": "Twenty-four acceptors' levels were 0.26 eV from measured ones on average, and mostly too deep, and localised holes were up to 0.8 eV too deep; formation energies were 0.5 eV off for Schottky and Frenkel pairs, nearly all in halides, and a like calculation of neutral oxygen vacancies was 0.8 eV off."}, "notes": ["Charges from +1 to −1 were calculated, in a supercell of 52 atoms whose images lie 9.8 Å apart. There, at one mean-value k-point, away from Γ, VASP relaxed eight defect structures with PBEsol, and then, with r²SCAN, the best at each charge that the defect held. A relaxation stops, often at its first step in the second functional, once it is predicted to gain under 4 meV more in the first or 8 meV in the second, and that gain is counted. One that runs out of steps may have up to 50 meV left. The size correction (after Kumagai and Oba) uses a static permittivity of 4.4 to 6.1 by axis.", "The remaining notes are on the crystal's structure and ground state.", "The gap in r²SCAN is typically 20 to 30% too narrow, by our tests."], "caution": "Some of these results are doubtful; see the notes after them.", "values": {"host_band_gap_eV": 5.33, "stable_charges": [0, -1], "further_charges_may_be_stable": true, "transition_levels": [{"charges": "0/-1", "above_valence_band_eV": 1.65, "below_conduction_band_eV": 3.68, "kind": "hole localised at the defect"}], "formation_energy_with_fermi_level_at_valence_band_top_eV": {"0": 1.78, "-1": 3.43}, "formation_energy_with_fermi_level_in_mid_gap_eV": 0.76, "growth_for_these_energies": {"favours_the_defect": "most", "chemical_potentials_from_elements_at_0_K_eV": {"Mg": -3.94, "Al": -4.36}, "in_equilibrium_with": ["solid SnO₂ from the Materials Project", "solid Sn₃B₄O₉ from OQMD", "solid Al₆(BO₃)₅F₃ from the Materials Project", "solid MgF₂ from the Materials Project"]}, "unpaired_electrons": {"0": 1, "-1": 0}, "capture_of_a_carrier": {"charge_before": 0, "captures": "electron", "zero_phonon_line_eV": 3.68, "relaxation_energy_eV": 1.19, "mean_phonon_energy_meV": 66, "huang_rhys_factor": 18.0, "classical_barrier_to_nonradiative_capture_eV": 1.31, "emission_peak_if_radiative_eV": 2.49, "emission_width_at_300_K_eV": 0.71}}, "structure": {"origin_choice": 2, "cell": {"a": 11.868, "c": 10.301}, "sites": [["Al", "16f", 0.1229, 0, 0], ["Sn", "8e", 0, 0.25, 0.1565], ["B", "16h", 0, 0.0851, 0.7761], ["O", "16h", 0, 0.0138, 0.8801], ["O", "32i", 0.0957, 0.1276, 0.72], ["F", "16g", 0.2294, 0.4794, 0.875]], "relaxed_in": "r²SCAN", "starting_structure": "a measured one from the Crystallography Open Database"}, "ground_state": {"method": "r²SCAN", "program": "our DFT code", "energy_above_hull_meV_per_atom": 0, "magnetic_order": "none"}, "notes_on_the_results": {"notes": ["Aligned by the mean electrostatic potential, HSE06's valence-band top lies 0.44 eV below r²SCAN's, and its conduction-band bottom 0.20 eV above r²SCAN's, whose gap is 4.68 eV with the supercell's settings. These values leave out spin–orbit coupling, which narrows the ground state's gap by 0.02 eV. Unless it is said below, a deep level stays put while those edges move, so its depth changes by that edge's shift.", "At the level (0/−1) the hole is localised on a single Sn (one with 4 O neighbours). Its energy is taken from the orbital that it empties, in the distorted cell with that orbital filled, since r²SCAN would spread it out, and moves with the valence-band top from r²SCAN to HSE06. It isn't known whether the defect can turn positive, since no starting structure put a second hole into the first one's distortion.", "At a charge of −1, it has 2 F at 1.92 Å and 4 O at 1.95 to 2.07 Å, where Al had 2 F at 1.82 Å and 4 O at 1.86 to 1.92 Å. At a charge of 0 the defect has the localised hole. 59% of its orbital is on one Sn, with 33% in all on four O nearby. The Sn's 4 bonds to O, of 2.15 to 2.32 Å, shorten by between 0.10 and 0.17 Å. The Sn moves 0.28 Å relative to those neighbours.", "At a charge of 0 the defect can capture an electron from the conduction-band bottom, which frees 3.68 eV. The atoms then move, by 2.8 amu^½ Å in mass-weighted distance, and give 1.19 eV to phonons, so the emission peaks at 2.49 eV. Of that relaxation, 0.45 eV is the correction for the cell's size, mostly for the ions' polarisation beyond it. The motion and its forces are only those within the cell. By the forces that set off that motion, the phonons' mean energy is 66 meV, and so the Huang–Rhys factor is 18. That makes the band 0.66 eV wide at half its height in the cold, and 0.71 eV at 300 K. The two states' parabolas cross 1.3 eV up, which is the classical barrier to capture without light. Any error in HSE06's gap passes into these energies. Stiff modes rule the phonons' mean energy, so the Huang–Rhys factor is a lower bound. The electron is taken from its band's edge, though by this method it first traps itself in this crystal, by 0.88 eV, which would lower the zero-phonon line by as much. In our tests in GaN, this method's emission peaks were 0.15 to 0.9 eV too low.", "By this method a hole also traps itself in the perfect crystal, by 0.97 eV, so no more than the rest of its depth binds it to the defect.", "F₂ and O₂ are taken as no richer than at 1000 K and 1 bar, and all else is at 0 K. With the Fermi level less than 1.91 eV below the conduction-band bottom its energy is below zero, so it would form until it had pushed the Fermi level back.", "Only the nearest neighbours are listed, so longer bonds may be left out. HSE06 often makes so wide a gap too narrow, by a few tenths of an eV or, in the widest, by over 2 eV, so levels may lie further from one edge or both than is given, and one just inside the true gap may be missed. The edges' error also passes into the formation energies of charged states, and of those with a shallow or localised carrier."]}, "run_times": {"this_property": ["Our DFT code, r²SCAN single point (52 atoms, 3×3×3 k-mesh): 24 s on 4 vCPUs (AMD EPYC).", "Our DFT code, HSE06 single point (52 atoms, 2×2×2 k-mesh): 1.7 min on 16 vCPUs (AMD EPYC).", "Our DFT code, r²SCAN single point with band energies (52 atoms, 3×3×3 k-mesh, bands at 4 k-points): 11 s on 16 vCPUs (AMD EPYC).", "Our DFT code, r²SCAN DFPT Γ-point phonons, permittivity and Born charges with their ground state (52 atoms, 3×3×3 k-mesh, further k-points of its own for the field's response): 2.6 min on 16 vCPUs (AMD EPYC).", "pydefect, finite-size charge corrections, 13 runs: 2 to 3 s each on 4 vCPUs (AMD EPYC), summing to 35 s.", "Its runs, timed or not, include those on the perfect crystal, and any on an element, but not those behind its hull of competing phases."]}}